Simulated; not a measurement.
{"formula": "Ta3C2", "space_group": "R-3m", "property": "vacancy", "of": {"defect": "C vacancy", "charge": 0}, "method": {"name": "r²SCAN supercell, relaxed in a fixed cell", "program": "dft", "known_error": "In 25 pure metals the vacancy's energy was 0.3 eV from the measured one on average and up to 1.1 eV off; no alloy or metallic compound was checked, and of magnetic compounds only two oxides, whose O vacancies were 0.3 and 0.9 eV too high."}, "notes": ["It is in a supercell of 60 atoms that repeats every 9.4 Å.", "In the compound the chemical potential of C is at most its element's, and wherever it is lower, the vacancy costs less by as much.", "The values leave out spin–orbit coupling."], "structure": {"cell": {"a": 3.134, "c": 22.419}, "sites": [["Ta", "3a", 0, 0, 0], ["Ta", "6c", 0, 0, 0.2207], ["C", "6c", 0, 0, 0.3919]], "relaxed_in": "r²SCAN", "starting_structure": "a calculated one from the Alexandria database"}, "values": {"formation_energy_with_its_atom_put_in_its_element_eV": 1.49, "the_same_with_no_atom_moved_eV": 1.63, "element_as": "graphite (space group P6_3/mmc)", "change_of_net_moment_muB": 0.0}, "ground_state": {"method": "r²SCAN", "program": "dft", "energy_above_hull_meV_per_atom": 3, "magnetic_order": "none"}, "notes_on_the_results": {"notes": ["Relaxing moves the nearest atoms: 6 Ta by 0.03 Å outwards on average.", "A learned potential (PET-OMat) gave DFT its first guess, and found no other low minimum by pushing the atoms around this vacancy."]}, "run_times": {"this_property": ["The learned potential PET-OMat, relaxations of a supercell with a vacancy (59 atoms, 1 defect position): 17 s on 16 vCPUs (AMD EPYC).", "r²SCAN relaxation in a fixed cell, 2 runs (3×3×3 k-mesh, 4 steps): 88 s (59 atoms) and 3.0 min (60 atoms) on 16 vCPUs (Intel Xeon).", "r²SCAN single point, 5 runs: from 23 s (5 atoms, 2,304 k-points) to 3.3 min (59 atoms, 192 k-points) on 16 vCPUs (Intel Xeon), summing to 7.0 min.", "r²SCAN single point (5 atoms, 324 k-points): 8 s on 4 vCPUs (Intel Xeon).", "Together these used 3.1 vCPU-hours.", "Its runs, timed or not, include those on the perfect crystal, but not any shared ones behind its element's energy."]}}